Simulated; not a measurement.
{"formula": "FePd", "space_group": "Pmma", "property": "orbital make-up of the electronic states", "method": {"name": "r²SCAN, with Löwdin's projections of the states", "program": "our DFT code", "known_error": "In our tests on 61 crystals, our DFT code and VASP agreed within 0.05 eV on a centre and 1 point on a share nine times in ten, but another choice of orbitals often changes a share by 10 to 60% of itself, and typically moves a centre by 0.1 eV, or by 0.3 for an early metal's d and 0.7 for a metal's p."}, "notes": ["Our DFT code projects the states on free atoms' orbitals, made orthogonal by Löwdin's method, and our own script averages over energy, so counts and shares are approximate.", "A shell's centre is the mean energy of the middle 80% of its filled states, over all its element's atoms, and its marks are the means around their 10% and 90% points. Its count includes its share of the bonds, so a formally empty shell has one too.", "Energies are from the Fermi level, and states are counted down to −12 eV. A shell may have gaps between its marks, so its centre is a mean and needn't be a level. Weight in a distant band can pull a mark far out, and the centre too.", "Densities of states are of both spins, and are converged to about 5%, except beside narrow peaks and in dips. Those at the Fermi level are averaged over about 0.1 eV, so beside a steep edge they take in its tail.", "The rest of the states lies in shells that aren't named, such as most elements' outer s, or in no orbital, as between the atoms. Most metals' empty p shells aren't projected on, so their neighbours' counts and shares take in part of that weight.", "The remaining notes are on the crystal's structure and ground state.", "r²SCAN puts the magnetic metals Cr, Fe and Co too low in energy beside many of their compounds, so one that has been made can seem unstable, most of all where that element is among its competing phases.", "r²SCAN can give a metal moments that are too large, or that the real one lacks, and can choose the wrong order."], "caution": "The crystal's structure or ground state is in some doubt; see the notes after the results.", "values": {"filled_shells": {"Fe 3d": {"electrons_per_atom": 6.5, "centre_eV": -3.42, "lower_mark_eV": -5.4, "upper_mark_eV": -0.8}, "Pd 4d": {"electrons_per_atom": 9.3, "centre_eV": -3.56, "lower_mark_eV": -5.5, "upper_mark_eV": -1.7}}, "states_at_the_fermi_level_per_eV_per_atom": 0.62, "mean_states_per_eV_per_atom_in_ranges_from_the_fermi_level": {"−1.5 to 0 eV": 0.66, "−0.3 to 0 eV": 0.69, "0 to 0.3 eV": 0.72, "0 to 1.5 eV": 0.94}, "shares_at_the_fermi_level_percent": {"Fe 3d": 63, "Pd 4d": 14, "the rest": 23}, "states_at_the_fermi_level_per_eV_per_atom_of_its_element": {"Fe 3d": 0.78, "Pd 4d": 0.18}}, "structure": {"cell": {"a": 4.454, "b": 2.684, "c": 4.614}, "sites": [["Fe", "2e", 0.25, 0, 0.1856], ["Pd", "2f", 0.25, 0.5, 0.6884]], "relaxed_in": "r²SCAN", "starting_structure": "a calculated one from the Alexandria database"}, "ground_state": {"method": "r²SCAN", "program": "our DFT code", "energy_above_hull_meV_per_atom": 44, "magnetic_order": "ferromagnetic"}, "notes_on_the_results": {"notes": ["Within 1.5 eV of the Fermi level the density of states, per eV and atom and averaged over about 0.1 eV, is highest (1.26) at the upper end of that range. Within 1.5 eV of the Fermi level it is lowest (0.50) at −1.35 eV.", "The remaining notes are on the crystal's structure and ground state.", "Another structure of this formula, one from the Materials Project in space group P4/mmm, lies 37 meV per atom below the crystal."]}, "run_times": {"this_property": ["Our DFT code, r²SCAN single point with density of states (4 atoms, 832 k-points, 5,040-point k-mesh for the density of states, spin-polarised): 29 s on 16 vCPUs (AMD EPYC)."]}}